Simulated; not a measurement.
{"film": "amorphous InGaZnO₄", "defect": "an oxygen vacancy", "method": "Plane-wave PAW DFT in VASP 6.6.1, with the potentials In_d, Ga_d_GW, Zn, O and H, at 450 eV, in a periodic amorphous cell of about 72 metal atoms, made self-consistent at the one k-point (¼, ¼, ¼). Each run begins with a rough one in PBEsol, which in a charged cell gives a BRMIX warning, as it starts from neutral atoms. Every run is a single point at a structure that r²SCAN relaxed in our DFT code, in a cell that a learned potential had quenched. A defect's structure is a minimum from a search about one site. It needn't be the lowest there, nor its charge the stable one. The cell has one defect for about 100 O, and a uniform background cancels any charge. Its O are matched to the perfect film's by the least movement, which also names any vacant site, and a distance from the defect is from the nearest of that site and its H. The O K edge is the absorption of X-rays by one O's 1s electron, in the dipole approximation, as the mean of three polarisations. The cell is made self-consistent, without spin, with a whole 1s electron or half of one taken from that O and from the cell, in the meta-GGA r²SCAN or LAK. With that density held, the empty levels are found at four special k-points. A line's energy is its level, plus the cost in total energy of the whole hole in the same functional, plus one constant for each method, which puts crystalline ZnO's highest peak at 537.6 eV, the median of seven published spectra, which span 1.1 eV. Lines are Gaussians, 1 eV wide at half height, and there are no vibrations or excitations of a second electron. Everything is for 528 to 548 eV. The edge is where the cross-section first reaches 0.25 Mb, the mean energy is weighted by it, and a peak is a maximum that stands out by 3% of the highest. An initial-state shift is the depth of r²SCAN's 1s level with no hole, less the mean in the perfect cell. For that, the levels of the half of the atoms that lie furthest from the defect are aligned with the perfect cell's. The O is the hydroxyl's, or at a vacancy the one within 4 Å whose level the vacancy changes most, up or down. It's compared with the O at the same site of the perfect film. A film's spectrum would be the mean over all its O. In, Ga and Zn count as bonded to O within 2.65, 2.35 and 2.5 Å, and to H within 2.45, 2.2 and 2.25, and H to O within 1.3.", "film's_making": "The film is modelled by 8 cubic, periodic and stoichiometric cells of 168 atoms, with no surface and no hydrogen of their own. A learned potential cooled each from a melt, at 10 K/ps from 1,900 to 700 K, at no pressure. r²SCAN relaxed the cells to zero pressure, though a cube keeps a shear stress of about 1 GPa, and aged them: it put a vacancy (neutral, and +2) or a proton at each O, or a hydride beside each metal atom, relaxed, undid that and relaxed again, and kept any form that was over 0.04 eV lower with no O–O or metal–metal bond. A wider search can still find lower ones. A sputtered or ALD film isn't made so, and its structure may differ.", "known_errors": "At three sites in r²SCAN with a whole hole, a 3×3×3 mesh in place of the four k-points changed the cross-section by 1% on average, and moved the edge and peaks by at most 0.1 eV, though a faint peak can come or go. No larger cell was tried, and no second code has repeated a spectrum.", "lab_check": "Six measured peaks of crystalline β-Ga₂O₃, In₂O₃ and Mg(OH)₂ were compared with our nearest ones. On the scale that we had fixed beforehand, from the highest peaks of ZnO and MgO, r²SCAN's with a whole hole were 1.0 eV off on average, or 30% of the peaks' spacing, which misses our bar of 15%. That matched different peaks of MgO, so after seeing the spectra we set the scale here on ZnO alone. On it the miss is 0.5 eV (15%) with a whole hole in either functional, which is no fresh test. Half a hole does as well on the oxides, but gives no separate first peak in the hydroxide. The heights weren't checked, and we found no measured spectrum of a film like these or of a defect.", "series": "O K edges: oxygen vacancies in amorphous InGaZnO₄", "cell": {"name": "cell 7, site 126", "atoms_with_no_defect": "In24 Ga24 Zn24 O96", "side_Å": 12.85, "film's_density_g/cm³": 5.84}, "charge": "0", "metals_about_the_vacant_site_in_the_perfect_film": "In3Ga", "atoms_within_4_Å_of_the_defect_or_described_below,_by_their_numbers_in_this_cell,_xyz_in_Å": "the vacant site: 0.00 0.00 0.00; In 17: 1.02 0.84 -0.74; In 14: -1.24 -0.99 -1.36; O 94: 2.22 0.16 0.96; O 127: -0.22 -0.44 2.46; Ga 40: 1.30 -1.25 1.75; In 15: -2.16 -0.24 1.70; O 90: 0.60 2.74 0.38; O 107: -2.89 0.08 -0.25; O 130: -1.59 -2.43 0.41; O 122: 1.29 -2.60 0.48; O 118: -1.56 1.00 -2.37; O 115: 0.35 -2.04 -2.25; O 151: -1.62 1.92 2.21; O 106: 3.03 0.71 -1.48; Ga 43: -1.09 3.19 0.93; Zn 65: -0.09 1.29 3.42; Ga 44: -3.02 1.60 -1.38; Ga 33: -0.22 -3.66 0.39; Ga 28: 2.86 1.51 2.00; O 79: -2.21 3.18 -0.57", "about_this_form": ["In r²SCAN this form's highest filled level lies 0.3 to 0.7 eV under the conduction edge. "], "O": "atom 122", "is": "the most changed O within 4 Å", "neighbours_(and_how_many_O_each_metal_has)": "Ga at 1.85 Å (4 O), Ga at 1.86 Å (4 O), In at 2.13 Å (4 O)", "from_the_defect_Å": 2.95, "in_the_perfect_film": "Ga at 1.85 Å (4 O), Ga at 1.93 Å (5 O), In at 2.09 Å (4 O)", "moved_from_there_Å": 0.12, "initial-state_shift_in_r²SCAN_eV": 0.28, "of_which_the_change_from_the_perfect_film_eV": 0.28, "absorption_in_the_perfect_film": {"cross-section_in_Mb_at_every_0.5_eV_from_528_eV": {"r²SCAN, whole hole": "0.00 0.00 0.00 0.00 0.00 0.01 0.04 0.10 0.23 0.39 0.57 0.75 0.91 1.05 1.05 0.94 0.89 0.85 0.81 0.81 0.78 0.68 0.55 0.50 0.53 0.50 0.45 0.45 0.46 0.41 0.36 0.36 0.36 0.34 0.35 0.36 0.37 0.38 0.39 0.37 0.34", "r²SCAN, half a hole": "0.00 0.00 0.00 0.00 0.01 0.02 0.05 0.12 0.25 0.39 0.48 0.60 0.77 0.91 0.94 0.96 1.03 1.12 1.14 1.07 1.02 0.85 0.69 0.68 0.66 0.61 0.59 0.62 0.57 0.50 0.49 0.46 0.41 0.39 0.40 0.41 0.44 0.45 0.42 0.39 0.38", "LAK, whole hole": "0.00 0.00 0.00 0.00 0.00 0.01 0.05 0.12 0.24 0.39 0.57 0.76 0.91 1.02 1.01 0.92 0.88 0.84 0.79 0.78 0.74 0.64 0.52 0.49 0.51 0.48 0.41 0.41 0.43 0.39 0.35 0.35 0.35 0.34 0.34 0.35 0.36 0.38 0.39 0.36 0.33"}, "peaks_in_eV_(and_Mb)": {"r²SCAN, whole hole": "534.7 (1.07), 546.8 (0.39)", "r²SCAN, half a hole": "536.8 (1.15), 546.4 (0.45)", "LAK, whole hole": "534.7 (1.04), 546.8 (0.39)"}, "edge_eV": {"r²SCAN, whole hole": 532.08, "r²SCAN, half a hole": 531.99, "LAK, whole hole": 532.05}, "mean_energy_eV": {"r²SCAN, whole hole": 538.59, "r²SCAN, half a hole": 538.91, "LAK, whole hole": 538.56}}, "absorption_with_the_defect": {"cross-section_in_Mb_at_every_0.5_eV_from_528_eV": {"r²SCAN, whole hole": "0.00 0.00 0.00 0.00 0.00 0.00 0.01 0.05 0.14 0.30 0.49 0.71 0.98 1.11 0.94 0.74 0.77 0.87 0.96 0.98 0.89 0.74 0.57 0.47 0.48 0.50 0.49 0.49 0.53 0.54 0.46 0.39 0.36 0.37 0.39 0.39 0.40 0.39 0.35 0.30 0.27", "r²SCAN, half a hole": "0.00 0.00 0.00 0.00 0.00 0.01 0.03 0.08 0.18 0.31 0.41 0.51 0.77 1.04 0.98 0.87 0.87 0.92 1.07 1.15 1.11 0.94 0.73 0.64 0.64 0.65 0.63 0.67 0.73 0.68 0.58 0.49 0.46 0.45 0.44 0.46 0.49 0.45 0.39 0.33 0.30", "LAK, whole hole": "0.00 0.00 0.00 0.00 0.00 0.00 0.01 0.06 0.16 0.32 0.50 0.71 0.98 1.08 0.89 0.71 0.75 0.85 0.96 0.98 0.86 0.69 0.53 0.45 0.46 0.48 0.46 0.45 0.51 0.53 0.46 0.39 0.36 0.38 0.39 0.38 0.39 0.38 0.34 0.29 0.27"}, "peaks_in_eV_(and_Mb)": {"r²SCAN, whole hole": "534.4 (1.11), 537.3 (0.99), 542.3 (0.55), 546.1 (0.40)", "r²SCAN, half a hole": "534.6 (1.06), 537.6 (1.15), 542.0 (0.73), 546.0 (0.49)", "LAK, whole hole": "534.4 (1.08), 537.3 (0.99), 542.4 (0.53), 546.2 (0.39)"}, "edge_eV": {"r²SCAN, whole hole": 532.35, "r²SCAN, half a hole": 532.27, "LAK, whole hole": 532.3}, "mean_energy_eV": {"r²SCAN, whole hole": 538.8, "r²SCAN, half a hole": 539.15, "LAK, whole hole": 538.77}}, "change_from_the_perfect_film_eV": {"edge": {"r²SCAN, whole hole": 0.27, "r²SCAN, half a hole": 0.27, "LAK, whole hole": 0.25}, "mean energy": {"r²SCAN, whole hole": 0.21, "r²SCAN, half a hole": 0.24, "LAK, whole hole": 0.22}}, "run_times": ["r²SCAN ground state, with core levels and field gradients, in VASP, 2 runs (167 to 168 atoms): 541 to 688 s each on 16 vCPUs (AMD EPYC, Intel Xeon).", "r²SCAN single point with a core hole, and its absorption at that density, in VASP, 2 runs (167 to 168 atoms): 1,696 to 2,892 s each on 16 vCPUs (AMD EPYC).", "r²SCAN single point with half a core hole, and its absorption at that density, in VASP, 2 runs (167 to 168 atoms): 1,919 to 2,753 s each on 16 vCPUs (AMD EPYC, Intel Xeon).", "LAK single point with a core hole, and its absorption at that density, in VASP, 2 runs (167 to 168 atoms): 2,253 to 2,260 s each on 16 vCPUs (AMD EPYC).", "LAK ground state, with core levels and field gradients, in VASP, 2 runs (167 to 168 atoms): 654 to 879 s each on 16 vCPUs (AMD EPYC, Intel Xeon)."]}